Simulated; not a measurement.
{"formula": "TlAgPuCl5", "space_group": "C2/c", "property": "relaxed structure and formation energy", "method": {"name": "r²SCAN+U (U = 1 eV on Pu)", "program": "dft", "known_error": "On 18 oxides and halides of Np and Pu in our tests, each left out of the fit of its elements' energies, it missed measured formation enthalpies by 0.04 eV per atom on average, but, partly against estimated enthalpies, it put some halides 0.05 to 0.27 too low."}, "notes": ["A learned potential took the relaxation's first steps, and DFT finished it. No distortion of lower symmetry was looked for, except any that an order of spins or orbitals brings, so the crystal may be unstable against one.", "The values with spin–orbit coupling rest on a further run, with no atom moved and the spins started along c. All the others leave it out.", "The hull is built from a list of measured and predicted phases of these elements, in the same method. Most of those were relaxed by a learned potential and then loosely by DFT, which in a few left the potential's cell as it was.", "The energies of the metals with a U, and of O₂, F₂ and Cl₂, each have a shift that is fitted to measured formation enthalpies.", "The density takes Pu's mass number as 244.", "A label such as Cl1 counts that element's sites, in the structure's order.", "The formation energy is relative to hcp Tl, fcc Ag, Pu's fitted energy and Cl₂'s fitted energy.", "Our list of phases has no other structure of this formula, so none was compared.", "The moments on plutonium are the spins alone, without the orbital moment, which opposes the spin and is usually as large or larger. The real moments on plutonium, and their order, may be quite different, or they may vanish. With five 5f electrons plutonium's real moment is about 1 μB at most, and with six it is zero, so a larger spin here doesn't mean a larger real moment.", "Plutonium has no stable isotope, so this crystal is radioactive.", "The formation energy isn't corrected for spin–orbit coupling.", "In our tests on NpO₂ and PuO₂, the gap in r²SCAN+U was 0.9 to 1.4 eV too narrow (against the measured gaps in McCleskey et al., J. Appl. Phys. 113, 013515, 2013).", "With spin–orbit coupling a gap in r²SCAN+U is usually too narrow, so it needn't be nearer the real one than the gap without.", "r²SCAN+U can choose the wrong magnetic order, or give one to a crystal that really has none."], "caution": "Some of these results are doubtful; see the notes after them.", "values": {"formation_energy_eV_per_atom": -1.652, "energy_above_hull_meV_per_atom": 53, "band_gap_eV": 1.94, "gap_is_direct": true, "least_direct_gap_eV": 1.94, "density_g_per_cm3": 4.92, "volume_Å3_per_atom": 30.93, "magnetic_order": "ferromagnetic", "kind_of_order_is_decided_in_this_method": false, "net_moment_μB_per_formula_unit": 5.0, "band_gap_with_spin_orbit_eV": 1.79, "dimensions_of_bonding": 3, "is_polar": false, "nearest_neighbours_Å": {"Ag–Cl": 2.57, "Pu–Cl": 2.71, "Tl–Cl": 3.15}, "neighbours": {"Tl": "7 Cl (5 at 3.15 to 3.32 and 2 at 3.73 Å) and 1 Ag at 3.62 Å [2 more Cl at 4.07 Å]", "Ag": "4 Cl (2 at 2.57 and 2 at 2.60 Å) and 1 Tl at 3.62 Å [AgCl₄, with angles of 98, 99, 118 and 124°]", "Pu": "6 Cl (2 at 2.71, 2 at 2.73 and 2 at 2.77 Å) [PuCl₆ octahedron, angles 84 to 96°]", "Cl1": "2 Pu at 2.77 Å (128° apart) and 1 Tl at 3.25 Å", "Cl2": "1 Ag at 2.60 Å, 1 Pu at 2.71 Å and 1 Tl at 3.15 Å", "Cl3": "1 Ag at 2.57 Å, 1 Pu at 2.73 Å and 2 Tl at 3.32 and 3.73 Å"}, "lowest_mixture_of_other_formulas": [{"formula": "Tl2PuCl5", "space_group": "Pnma", "share_of_atoms": 0.5, "formation_energy_eV_per_atom": -1.865, "structure_is_from": "Alexandria"}, {"formula": "AgCl", "space_group": "Fm-3m", "share_of_atoms": 0.25, "formation_energy_eV_per_atom": -0.63, "structure_is_from": "the Materials Project"}, {"formula": "PuCl3", "space_group": "P6_3/m", "share_of_atoms": 0.25, "formation_energy_eV_per_atom": -2.461, "structure_is_from": "the Materials Project"}], "energy_above_that_mixture_meV_per_atom": 53}, "structure": {"cell": {"a": 8.638, "b": 12.125, "c": 9.927, "beta": 107.85}, "sites": [["Tl", "4e", 0, 0.3688, 0.25], ["Ag", "4e", 0, 0.6671, 0.25], ["Pu", "4a", 0, 0, 0], ["Cl", "4e", 0, 0.1007, 0.25], ["Cl", "8f", 0.1304, 0.1934, 0.6173], ["Cl", "8f", 0.1889, 0.4319, 0.9681]], "relaxed_in": "r²SCAN+U (U = 1 eV on Pu)", "before_relaxation": {"source": "a calculated one from the Alexandria database", "space_group": "C2/c", "cell": {"a": 9.009, "b": 12.47, "c": 10.302, "beta": 112.96}, "sites": [["Tl", "4e", 0, 0.3476, 0.25], ["Ag", "4e", 0, 0.6902, 0.25], ["Pu", "4a", 0, 0, 0], ["Cl", "4e", 0, 0.0767, 0.25], ["Cl", "8f", 0.1136, 0.1986, 0.5991], ["Cl", "8f", 0.1879, 0.4464, 0.9359]]}}, "notes_on_the_results": {"notes": ["Through its 7 Cl, Tl shares edges with 2 Tl, 1 Ag and 2 Pu, and corners with 4 Ag and 4 Pu. Through its 4 Cl, Ag shares an edge with 1 Tl, and corners with 4 Tl and 4 Pu. Through its 6 Cl, Pu shares edges with 2 Tl, and corners with 4 Tl, 4 Ag and 2 Pu (Pu–Cl–Pu 128°).", "The magnetic order is undecided, since the lowest states are too close to rank with confidence.", "Occupations of the f shells' natural orbitals, out of 1 for each spin, with U = 1 eV on Pu: Pu, majority 1.00, 0.99 × 4, 0.08, 0.07 and minority 0.04 × 2, 0.03, 0.02, 0.01 × 2, 0.00. These 5f orbitals are found without spin–orbit coupling, which would mix them, so the real states are combinations of them.", "The electrons with a U may settle in several states, and this is the lowest that a search found in this cell.", "The band gap is direct, at a point near k = (0.35, 0.04, −0.04). Both edges of the gap belong to the majority spin. The valence bands are as high at the zone-boundary point k = (0, 1, 0), to within 0.01 eV. Here k is in the reciprocal axes of the conventional cell."]}, "run_times": {"relaxation_and_ground_state": ["The learned potential PET-OMat, first guess at the structure, which DFT may not use (16 atoms): 8 s on 4 vCPUs (Intel Xeon).", "r²SCAN+U single point, 9 runs (16 atoms, spin-polarised): from 42 s (12 k-points, light settings) to 3.2 min (3×3×3 k-mesh) on 4 vCPUs (Intel Xeon), summing to 17 min.", "r²SCAN+U single point, 10 runs (spin-polarised, light settings): from 27 s (16 atoms, 3×3×3 k-mesh) to 1.9 min (32 atoms, 12 k-points) on 16 vCPUs (Intel Xeon), summing to 7.8 min.", "r²SCAN+U search for the lowest filling of the orbitals, 2 runs (16 atoms, 9 k-points, spin-polarised, light settings): 45 to 69 s each on 4 vCPUs (Intel Xeon).", "r²SCAN+U relaxation, 7 runs (spin-polarised): from 84 s (16 atoms, 3×3×3 k-mesh, 2 steps) to 19 min (16 atoms, 3×3×3 k-mesh, 21 steps) on 16 vCPUs (Intel Xeon), summing to 60 min.", "r²SCAN+U single point with band energies, 3 runs (16 atoms, spin-polarised): from 38 s (12 k-points, bands at 16 k-points) to 1.7 min (96 k-points, bands at 48 k-points) on 16 vCPUs (Intel Xeon), summing to 3.8 min.", "r²SCAN+U+SOC single point with band energies, 2 runs (16 atoms, 12 k-points): 3.2 min (bands at 16 k-points) and 19 min (with a search for the band edges over many further k-points) on 16 vCPUs (Intel Xeon).", "Together these used 26 vCPU-hours."]}}